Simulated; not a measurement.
{"formula": "WMoF6", "space_group": "R-3", "property": "magnetocrystalline anisotropy and orbital moments", "method": {"name": "r²SCAN with spin–orbit coupling", "program": "dft", "known_error": "On insulators with first-row d³ or high-spin d⁵ ions in our tests, it missed the measured anisotropy by up to 0.35 meV per magnetic atom."}, "notes": ["In the calculated order, spins are opposed in all of the Mo–W pairs at 3.87 Å and in none of the Mo–Mo pairs at 5.16 Å. The real crystal's pattern can be another.", "With 4d and 5d ions we have set three insulators against measurements, whose sizes are uncertain by a factor of two or three. For SrRu₂O₆ and NaOsO₃ r²SCAN gave the measured easy axis, but a smaller size, by up to about five times, or fifteen with canting left out. For (NH₄)₂ReF₆, with rubidium standing in for its ammonium, it gave about twice the size that a powder's susceptibility suggests, and the other sign.", "The finest k-mesh has 343 points, with a smearing of 0.05 eV.", "The anisotropy is for 0 K, and includes the dipolar energy.", "The remaining notes are on the crystal's structure and ground state.", "The gap in r²SCAN+U may be too narrow, but a U on Mo or W can also open a gap in a crystal that is really a metal.", "The magnetic orders were compared without spin–orbit coupling, which is strong on W, and can change which is lowest.", "r²SCAN+U can choose the wrong magnetic order, or give one to a crystal that really has none."], "values": {"anisotropy_constant_MJ_per_m3": -9.6, "anisotropy_energy_meV_per_magnetic_atom": -3.4, "easy_plane_at_right_angles_to": "c", "direction_is_clear_of_the_known_error": true}, "structure": {"cell": {"a": 5.159, "c": 14.804}, "sites": [["W", "3a", 0, 0, 0], ["Mo", "3b", 0, 0, 0.5], ["F", "18f", -0.0006, 0.3571, 0.2493]], "relaxed_in": "r²SCAN+U (U = 3 eV on W and 2.7 eV on Mo)", "starting_structure": "a calculated one from the Alexandria database"}, "ground_state": {"method": "r²SCAN+U", "program": "dft", "energy_above_hull_meV_per_atom": 0, "magnetic_order": "ferrimagnetic"}, "notes_on_the_results": {"notes": ["The anisotropy is from self-consistent runs with spin–orbit coupling, since second variation fails for it. In r²SCAN, without the coupling, the spin moments within atomic spheres are W 1.46, Mo −1.69 μB. This calculation leaves out the U, so its moments and gap differ from the ground state's. The magnetic atoms are taken to be those of W and Mo. Without spin–orbit coupling, and on a rough k-mesh, the gap is about 2.0 eV. With the coupling, the narrowest in the self-consistent runs is 1.67 eV.", "The spins lie in the plane at right angles to c. Along c they cost 3.41 meV per magnetic atom more, so K = −9.60 MJ/m³.", "No orbital moments are given, since they come from second variation, which fails for this crystal.", "In the self-consistent runs the spins cant by up to 9°."]}, "run_times": {"this_property": ["r²SCAN single point with force-theorem magnetic anisotropy, stopped by an error (8 atoms, 98 k-points, spin-polarised): 7 s on 16 vCPUs (AMD EPYC).", "r²SCAN single point (8 atoms, 98 k-points, spin-polarised): 11 s on 4 vCPUs (AMD EPYC).", "pymatgen, Ewald sums of magnetic dipoles: 1 s on 4 vCPUs (AMD EPYC).", "r²SCAN+SOC single point, 4 runs (8 atoms, 98 k-points): 41 s to 5.4 min each on 4 vCPUs (AMD EPYC), summing to 10 min.", "r²SCAN+SOC single point, 2 runs (8 atoms, 7×7×7 k-mesh): 26 to 53 s each on 16 vCPUs (AMD EPYC).", "Together these used 64 vCPU-minutes."]}}